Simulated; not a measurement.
{"formula": "Fe3S", "space_group": "I-4", "property": "electric field gradients and quadrupole couplings", "method": {"name": "r²SCAN", "program": "dft", "known_error": "In our tests on 74 crystals, none a known magnet or with a U, 83 quadrupole couplings lay typically 10% from the measured ones, but small ones can be far off, and in four salts with nearly degenerate d orbitals Fe's Mössbauer splittings were mostly 1.6 to 3 times too large."}, "notes": ["The gradients are for atoms at rest. Vzz is the tensor's principal value of largest size. A coupling is the size of eQVzz/h, for the isotope's tabulated quadrupole moment Q (Stone, IAEA, INDC(NDS)-0833, 2021). A site's number counts its element's sites in the structure's order.", "The gradients are those of the magnetic state, whose order, uneven filling of the orbitals or slight distortion can give a site a gradient or an asymmetry that the structure's symmetry forbids. Where it makes a site's atoms differ, the largest is given. An NQR line leaves out the hyperfine field of that order, which would split it.", "The remaining notes are on the crystal's structure and ground state.", "r²SCAN can give a metal moments that are too large, or that the real one lacks, and can choose the wrong order.", "r²SCAN puts the magnetic metals Cr, Fe and Co too low in energy beside many of their compounds, so this crystal's energy above the hull may be too high."], "caution": "Some of these results are doubtful; see the notes after them.", "values": {"sites": {"Fe1": {"Vzz_1e21_V_per_m2": 3.18, "asymmetry": 0.3}, "Fe2": {"Vzz_1e21_V_per_m2": 2.84, "asymmetry": 0.86}, "Fe3": {"Vzz_1e21_V_per_m2": -2.62, "asymmetry": 0.95}, "S": {"Vzz_1e21_V_per_m2": 1.75, "asymmetry": 0.75, "Vzz_axis": "at 62° to its shortest bond (to Fe)", "isotope": "33S", "quadrupole_coupling_size_MHz": 2.94, "highest_NQR_line_MHz": 1.6}}}, "structure": {"cell": {"a": 9.036, "c": 4.81}, "sites": [["Fe", "8g", 0.0397, 0.1549, 0.2189], ["Fe", "8g", 0.082, 0.6025, 0.027], ["Fe", "8g", 0.1653, 0.7187, 0.4952], ["S", "8g", 0.0515, 0.2039, 0.7376]], "relaxed_in": "r²SCAN", "starting_structure": "a calculated one from the Materials Cloud three-dimensional crystals database, as copied in the data set Massive Atomic Diversity"}, "ground_state": {"method": "r²SCAN", "program": "dft", "energy_above_hull_meV_per_atom": 191, "magnetic_order": "ferromagnetic"}, "notes_on_the_results": {"notes": ["By Löwdin's projections, S's p orbital along the axis of Vzz holds 1.58 electrons, and the two across it 1.62 each on average. These counts move charge from anions to cations, so they compare only between sites with like neighbours, and to about 0.03 electron. In our tests an imbalance of under 0.2 electron followed the gradient poorly.", "At Fe1, Fe2 and Fe3, a coarser mesh of k-points may change the gradient by up to a quarter, or by 0.04 × 10²¹ V/m² where it is small.", "Where the asymmetry is near 1, Vzz's sign and axis say little.", "The remaining notes are on the crystal's structure and ground state.", "Another structure of this formula, one from the Materials Project in space group Pnma, lies 23 meV per atom below the crystal."]}, "run_times": {"this_property": ["r²SCAN single point with electric field gradients, 2 runs (16 atoms, spin-polarised): 85 s (500 k-points) and 1.9 min (1,029 k-points) on 16 vCPUs (AMD EPYC).", "r²SCAN single point (16 atoms, 500 k-points, spin-polarised): 99 s on 16 vCPUs (AMD EPYC).", "Together these used 79 vCPU-minutes."]}}